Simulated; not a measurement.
{"formula": "Mn3Co20B6", "space_group": "Fm-3m", "property": "phonon spectrum", "method": {"name": "harmonic phonons by finite displacements in r²SCAN", "program": "The DFT code for the forces and phonopy 4.13 for the interpolation, with our own scripts for the force constants and sums", "known_error": "In our tests on crystals that r²SCAN makes magnetic metals, the highest optical frequency at Γ, without any longitudinal shift, was typically 4% from the measured one and at worst 19% (12 crystals), but it gave a stable ferromagnet (hcp Co) a large imaginary mode in two programs."}, "notes": ["The force constants are from frozen waves at 3 distinct wavevectors, on a superlattice that is at least 14 Å across.", "The electrons are smeared by 0.15 eV, which weakens any anomaly that comes from the Fermi surface.", "The sums over the modes are given whether or not the crystal survives to each temperature, and leave out anharmonicity, thermal expansion, the electrons' part and the spins' part.", "The k-points can move a metal's low modes far: in our tests a denser mesh raised one by half in one metal, and made a large imaginary one real in another.", "An instability that the Fermi surface causes between the calculated wavevectors could be missed, as could a weak one to a uniform strain.", "The Debye temperature is that of a Debye spectrum with the same mean frequency, and can lie far from the usual one, which rests on the sound waves.", "The dispersion's lines are in the reciprocal axes of the conventional cell, and run from Γ up to the wave that doubles the primitive cell. A point with * is interpolated, which is least sure for the lowest branches, and can make a real mode imaginary.", "The remaining notes are on the crystal's structure and ground state.", "r²SCAN puts the magnetic metals Cr, Fe and Co too low in energy beside many of their compounds, so one that has been made can seem unstable, most of all where that element is among its competing phases.", "r²SCAN can give a metal moments that are too large, or that the real one lacks, and can choose the wrong order."], "values": {"has_imaginary_modes": false, "highest_frequency_cm-1": 575, "optical_frequencies_at_gamma_cm-1": [115, 115, 115, 121, 121, 121, 134, 134, 134, 144, 144, 150, 167, 167, 167, 179, 179, 179, 187, 187, 187, 192, 192, 192, 192, 192, 197, 197, 197, 208, 208, 208, 213, 215, 215, 215, 223, 230, 230, 230, 236, 236, 236, 259, 259, 259, 262, 262, 262, 263, 263, 263, 270, 270, 270, 291, 291, 291, 298, 298, 305, 305, 306, 306, 306, 307, 435, 435, 435, 442, 478, 478, 542, 542, 542, 550, 550, 550, 567, 567, 567, 571, 571, 571], "frequencies_at_zone_boundary_cm-1": {"X": [78, 99, 99, 111, 111, 121, 126, 126, 142, 142, 147, 147, 153, 154, 154, 154, 156, 159, 166, 167, 177, 181, 182, 182, 184, 194, 194, 203, 203, 204, 204, 204, 206, 211, 211, 212, 212, 216, 216, 219, 219, 222, 234, 236, 236, 238, 240, 246, 246, 248, 250, 250, 251, 258, 258, 265, 266, 266, 277, 280, 282, 282, 306, 307, 308, 318, 323, 323, 327, 434, 453, 455, 455, 474, 478, 542, 542, 542, 546, 549, 549, 563, 563, 568, 571, 575, 575], "L": [87, 87, 87, 90, 90, 115, 115, 137, 141, 150, 150, 152, 152, 157, 157, 165, 167, 168, 168, 172, 172, 172, 172, 183, 183, 188, 195, 196, 196, 204, 205, 205, 208, 211, 211, 211, 218, 220, 221, 223, 223, 231, 231, 234, 237, 237, 239, 240, 240, 253, 254, 256, 256, 260, 260, 260, 264, 264, 266, 295, 295, 299, 299, 306, 311, 311, 313, 313, 330, 434, 452, 452, 452, 476, 476, 536, 546, 546, 549, 549, 551, 566, 568, 568, 568, 568, 571]}, "dispersion_cm-1": {"(ζ, 0, 0)": {"ζ = 0": [0, 0, 0, 115, 115, 115, 121, 121, 121, 134, 134, 134, 144, 144, 150, 167, 167, 167, 179, 179, 179, 187, 187, 187, 192, 192, 192, 192, 192, 197, 197, 197, 208, 208, 208, 213, 215, 215, 215, 223, 230, 230, 230, 236, 236, 236, 259, 259, 259, 262, 262, 262, 263, 263, 263, 270, 270, 270, 291, 291, 291, 297, 297, 305, 305, 306, 306, 306, 307, 435, 435, 435, 442, 478, 478, 542, 542, 542, 550, 550, 550, 567, 567, 567, 571, 571, 571], "ζ = 1/2*": [59, 59, 95, 97, 113, 113, 122, 122, 127, 141, 143, 143, 149, 149, 161, 161, 166, 166, 168, 168, 172, 176, 181, 181, 181, 188, 194, 199, 199, 200, 208, 208, 208, 208, 212, 216, 216, 220, 220, 224, 227, 227, 233, 237, 237, 242, 243, 249, 255, 255, 256, 257, 259, 259, 260, 260, 265, 265, 283, 284, 284, 294, 304, 305, 306, 312, 317, 317, 320, 435, 445, 445, 448, 476, 478, 542, 542, 542, 548, 550, 550, 566, 566, 567, 571, 572, 572], "ζ = 1": [78, 99, 99, 111, 111, 121, 126, 126, 142, 142, 147, 147, 153, 154, 154, 154, 156, 159, 166, 167, 177, 181, 182, 182, 184, 194, 194, 203, 203, 204, 204, 204, 206, 211, 211, 212, 212, 216, 216, 219, 219, 222, 234, 236, 236, 238, 240, 246, 246, 248, 250, 250, 251, 258, 258, 265, 266, 266, 277, 280, 282, 282, 306, 307, 308, 318, 323, 323, 327, 434, 453, 455, 455, 474, 478, 542, 542, 542, 546, 549, 549, 563, 563, 568, 571, 575, 575]}, "(ζ, ζ, 0)": {"ζ = 0": [0, 0, 0, 115, 115, 115, 121, 121, 121, 134, 134, 134, 144, 144, 150, 167, 167, 167, 179, 179, 179, 187, 187, 187, 192, 192, 192, 192, 192, 197, 197, 197, 208, 208, 208, 213, 215, 215, 215, 223, 230, 230, 230, 236, 236, 236, 259, 259, 259, 262, 262, 262, 263, 263, 263, 270, 270, 270, 291, 291, 291, 297, 297, 305, 305, 306, 306, 306, 307, 435, 435, 435, 442, 478, 478, 542, 542, 542, 550, 550, 550, 567, 567, 567, 571, 571, 571], "ζ = 1/2*": [73, 79, 87, 110, 111, 111, 118, 135, 137, 143, 143, 144, 152, 154, 155, 158, 160, 163, 166, 167, 178, 181, 181, 181, 185, 189, 193, 194, 204, 205, 205, 207, 209, 210, 210, 216, 216, 219, 219, 223, 225, 231, 232, 233, 237, 238, 239, 243, 246, 250, 251, 252, 253, 259, 260, 263, 263, 264, 271, 281, 294, 301, 304, 306, 307, 311, 315, 321, 326, 434, 450, 452, 452, 476, 476, 540, 541, 547, 547, 550, 550, 565, 567, 568, 570, 570, 572], "ζ = 1": [78, 99, 99, 111, 111, 121, 126, 126, 142, 142, 147, 147, 153, 154, 154, 154, 156, 159, 166, 167, 177, 181, 182, 182, 184, 194, 194, 203, 203, 204, 204, 204, 206, 211, 211, 212, 212, 216, 216, 219, 219, 222, 234, 236, 236, 238, 240, 246, 246, 248, 250, 250, 251, 258, 258, 265, 266, 266, 277, 280, 282, 282, 306, 307, 308, 318, 323, 323, 327, 434, 453, 455, 455, 474, 478, 542, 542, 542, 546, 549, 549, 563, 563, 568, 571, 575, 575]}, "(ζ, ζ, ζ)": {"ζ = 0": [0, 0, 0, 115, 115, 115, 121, 121, 121, 134, 134, 134, 144, 144, 150, 167, 167, 167, 179, 179, 179, 187, 187, 187, 192, 192, 192, 192, 192, 197, 197, 197, 208, 208, 208, 213, 215, 215, 215, 223, 230, 230, 230, 236, 236, 236, 259, 259, 259, 262, 262, 262, 263, 263, 263, 270, 270, 270, 291, 291, 291, 297, 297, 305, 305, 306, 306, 306, 307, 435, 435, 435, 442, 478, 478, 542, 542, 542, 550, 550, 550, 567, 567, 567, 571, 571, 571], "ζ = 1/4*": [47, 47, 89, 101, 110, 110, 118, 118, 135, 137, 141, 141, 149, 149, 158, 164, 164, 172, 172, 172, 176, 178, 178, 182, 187, 187, 192, 192, 200, 200, 204, 204, 209, 209, 210, 216, 220, 220, 221, 222, 225, 230, 230, 236, 236, 240, 248, 251, 251, 254, 260, 260, 261, 262, 262, 262, 264, 264, 274, 292, 292, 303, 303, 305, 305, 306, 310, 310, 322, 434, 443, 443, 447, 477, 477, 539, 544, 544, 550, 550, 551, 566, 568, 568, 570, 570, 571], "ζ = 1/2": [87, 87, 87, 90, 90, 115, 115, 137, 141, 150, 150, 152, 152, 157, 157, 165, 167, 168, 168, 172, 172, 172, 172, 183, 183, 188, 195, 196, 196, 204, 205, 205, 208, 211, 211, 211, 218, 220, 221, 223, 223, 231, 231, 234, 237, 237, 239, 240, 240, 253, 254, 256, 256, 260, 260, 260, 264, 264, 266, 295, 295, 299, 299, 306, 311, 311, 313, 313, 330, 434, 452, 452, 452, 476, 476, 536, 546, 546, 549, 549, 551, 566, 568, 568, 568, 568, 571]}}, "density_of_states": {"bin_width_cm-1": 40, "percent_of_modes": [0, 1, 6, 11, 13, 22, 14, 9, 2, 0, 1, 6, 0, 7, 7]}, "mean_frequency_cm-1": 275, "mean_frequency_by_element_cm-1": {"Mn": 201, "Co": 221, "B": 492}, "debye_temperature_of_the_mean_frequency_K": 527, "widest_gap_cm-1": 104, "branch_groups": [{"branches": 69, "range_cm-1": [0, 330], "kinetic_energy_percent": {"Co": 84, "Mn": 13}}, {"branches": 4, "range_cm-1": [434, 456], "kinetic_energy_percent": {"B": 86, "Co": 14}}, {"branches": 2, "range_cm-1": [474, 478], "kinetic_energy_percent": {"B": 86, "Co": 14}}, {"branches": 6, "range_cm-1": [536, 551], "kinetic_energy_percent": {"B": 92}}, {"branches": 6, "range_cm-1": [563, 575], "kinetic_energy_percent": {"B": 91}}], "zero_point_energy_meV_per_atom": 51.1, "vibrational_free_energy_meV_per_atom": {"50 K": 51, "100 K": 49, "200 K": 39, "298 K": 19, "600 K": -80, "1000 K": -270}, "vibrational_entropy_J_per_K_mol_atoms": {"50 K": 1.0, "100 K": 5.3, "200 K": 15.2, "298 K": 23.1, "600 K": 39.0, "1000 K": 51.4}, "isochoric_heat_capacity_J_per_K_mol_atoms": {"50 K": 2.9, "100 K": 10.2, "200 K": 18.1, "298 K": 21.2, "600 K": 23.9, "1000 K": 24.5}, "isochoric_specific_heat_at_298_K_J_per_g_K": 0.436, "mean_on_site_force_constant_N_per_m": {"Mn": 145, "Co": 192, "B": 162}, "rms_displacement_along_one_axis_at_298_K_Å": {"Mn": 0.075, "Co": 0.065, "B": 0.076}, "rms_displacement_along_one_axis_at_0_K_Å": {"Mn": 0.042, "Co": 0.039, "B": 0.06}}, "structure": {"cell": {"a": 10.435}, "sites": [["Mn", "4a", 0, 0, 0], ["Mn", "8c", 0.25, 0.25, 0.25], ["Co", "32f", 0.3833, 0.3833, 0.3833], ["Co", "48h", 0, 0.173, 0.173], ["B", "24e", 0.2702, 0, 0]], "relaxed_in": "r²SCAN", "starting_structure": "a calculated one from the Materials Project"}, "ground_state": {"method": "r²SCAN", "program": "dft", "energy_above_hull_meV_per_atom": 44, "magnetic_order": "ferromagnetic"}, "notes_on_the_results": {"notes": ["The zone's boundary is listed only where a wave doubles the cell. The softest mode there has 66% of its kinetic energy on Co and 34% on Mn. Mn moves furthest.", "The forces are those of its calculated ferromagnetic order at 0 K."]}, "run_times": {"this_property": ["r²SCAN single point, 7 runs (29 atoms, 8×8×8 k-mesh, spin-polarised): 31 s to 6.8 min each on 16 vCPUs (AMD EPYC), summing to 39 min.", "r²SCAN single point, 19 runs (58 atoms, 256 k-points, spin-polarised): 12 to 18 min each on 32 vCPUs (AMD EPYC), summing to 4.4 h.", "phonopy, phonon spectrum and thermal properties from given force constants (29 atoms): 3 s on 4 vCPUs (AMD EPYC).", "phonopy, phonon density of states from given force constants (29 atoms): 3 s on 4 vCPUs (AMD EPYC).", "phonopy, phonon dispersion from given force constants (29 atoms): 2 s on 4 vCPUs (AMD EPYC).", "Together these used 150 vCPU-hours."]}}